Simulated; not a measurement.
{"formula": "Tl3LaSm2Te6", "space_group": "C2/m", "property": "effective masses", "method": {"name": "r²SCAN+rVV10 without spin–orbit coupling or phonons, as the bare bands' conductivity masses, averaged over each edge's carriers at 300 K", "program": "Our DFT code and BoltzTraP2 26.3.1", "known_error": "We have no test with 4f electrons in the core, and in our tests against HSE06 with spin–orbit coupling, r²SCAN's mean masses were 8% off for the electrons of 12 semiconductors and 13% off for the holes of nine, which were mostly too light."}, "notes": ["A carrier's mass is the harmonic mean over directions.", "The distance to the next band is the least at one k-point, among the states within 0.1 eV of the edge.", "Spin–orbit coupling on its heavy atoms can change the masses markedly.", "Real 4f levels, which are left out, can lie within the gap, and then take the place of a band edge.", "Coordinates of k are in the reciprocal axes of the conventional cell.", "The remaining notes are on the crystal's structure and ground state.", "Sm is calculated as trivalent, with its 4f electrons held in the core, so their moment and levels are left out. Its PAW file is pslibrary's, regenerated with an added f projector that was set by agreement with VASP.", "Sm's empty 4f level may really lie below the conduction band, and narrow the gap.", "Without spin–orbit coupling, a narrow gap in r²SCAN+rVV10 of a compound of Sb, Te, Hg or Tl can be too wide as well as too narrow.", "The ground state's values with spin–orbit coupling are our DFT code's without it, plus the changes that VASP finds in r²SCAN, since our DFT code can't add it with our PAW files that hold 4f electrons in the core."], "structure": {"cell": {"a": 7.844, "b": 13.584, "c": 8.479, "beta": 107.95}, "sites": [["Tl", "2a", 0, 0, 0], ["Tl", "4g", 0, 0.3354, 0], ["La", "2d", 0, 0.5, 0.5], ["Sm", "4h", 0, 0.167, 0.5], ["Te", "4i", 0.2328, 0, 0.7205], ["Te", "8j", 0.2446, 0.3297, 0.7228]], "relaxed_in": "r²SCAN+rVV10", "starting_structure": "a calculated one from the Alexandria database"}, "values": {"electron_mass_mₑ": 0.65, "electron_masses_by_direction_mₑ": {"along a": 0.43, "along b": 0.51, "normal to the ab plane": 2.9}, "electron_density_of_states_mass_mₑ": 2.1, "effective_density_of_conduction_states_at_300_K_per_cm3": 7.5e+19, "conduction_bottom_at": "zone-boundary point k = (0.5, 0.5, −0.5)", "distance_to_the_next_conduction_band_eV": 0.11, "hole_mass_mₑ": 0.25, "hole_masses_by_direction_mₑ": {"normal to the ab plane": 0.2, "along b": 0.28, "along a": 0.28}, "hole_density_of_states_mass_mₑ": 0.24, "effective_density_of_valence_states_at_300_K_per_cm3": 2.9e+18, "valence_top_at": "zone-boundary point k = (0, 0, 0.5)", "distance_to_the_next_valence_band_eV": 0.88}, "ground_state": {"method": "r²SCAN+rVV10", "program": "our DFT code", "energy_above_hull_meV_per_atom": 1, "magnetic_order_without_4f_moments": "none"}, "run_times": {"this_property": ["Our DFT code, r²SCAN+rVV10 single point with band energies, 6 runs (12 atoms, 63 k-points): from 11 s (bands at 46 k-points) to 66 s (bands at 320 k-points) on 16 vCPUs (Intel Xeon), summing to 4.6 min.", "BoltzTraP2, band interpolation and Boltzmann transport (12 atoms, 4 bands, 742 irreducible k-points): 28 s on 4 vCPUs (AMD EPYC).", "Together these used 75 vCPU-minutes."]}}